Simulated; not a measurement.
{"material": "amorphous SiO₂/largely crystalline HfO₂ with an oxide layer of 50% Dy and 50% Ti", "family": "dipole layers between amorphous silica and largely crystalline hafnia", "design": {"dopant": "Dy", "codopant": "Ti", "share": 50}, "added_cations_1e14_per_cm2": {"Dy": 3.63, "Ti": 3.63}, "method": "Learned potentials made this structure. NEP89 quenched the two films, and PET-MAD relaxed them, and then, with every mass set to 25 u, melted the middle of the stack at 5000 K, held it at 3200 K for 4.5 ps, cooled it to 1400 K in 9 ps and then to 100 K, and relaxed it. r²SCAN in our DFT code at 500 eV (PAW, Γ point, dipole correction) then relaxed it for up to 12 steps, towards 0.12 eV/Å. Atoms tagged 0 stayed where the potentials put them, and those tagged 2 moved as one body. The undoped stacks' and crystalline oxides' values were calculated beforehand in our DFT code, with the same PAW files. A threshold shift is the vacuum step of a blank, which is the same stack with a layer of HfO₂, less this stack's. The learned potential is poor for open 4f shells, so it melted Y in place of Dy, and only the DFT relaxation tells the two apart. There Dy is trivalent, with its 4f electrons held in the core, so their levels are left out of the gap.", "check_against_measurements": "This method missed its check: for six elements, differences between mean shifts were 0.32 V off, where 0.25 was allowed and predicting no change gives 0.44. That supports a large change's direction, and not its size. The other quantities are unchecked. Measured with Dy alone, in other stacks: about −0.25 V from a 1 nm cap, of which an unknown share reached the interface (Van Elshocht et al., Journal of Vacuum Science and Technology B 27, 209, 2009). Measured with Ti alone, in other stacks: about +0.25 V for 1 nm of its oxide (Maeng et al., Applied Physics Letters 96, 082905, 2010).", "limits": "There is no silicon channel, gate metal or fixed charge, and the layer was put at the interface by hand. The potentials have no explicit long-range electrostatics. PET-MAD's energies favour large dipoles more than r²SCAN's do, so it probably exaggerates differences between layers. The slab's free faces can set its gap. The melt's height is fixed by an assumed volume for each oxide, which the added thickness mostly repeats.", "note": "This is one small glass. Its step scatters from glass to glass by 0.6 to 1.2 V, depending on the layer, so only the mean of many is a prediction. A state's shares are as our DFT code divides it among the atoms, and another division would give other shares.", "caution": "Some of these results are doubtful; see the notes after them.", "zero_of_the_shifts": "The blank only adds HfO₂ to HfO₂, which should shift nothing, yet its vacuum step lies 0.26 ± 0.05 V from that of the stack with no layer, for an unknown cause. So the zero of these shifts is unsure by about that much, and those from the blank were mostly more negative than the measured ones. This layer's mean shift is negative from the blank and positive from the stack with no layer, so the calculation doesn't show which way it moves a threshold.", "threshold_shift_of_all_cells_V": {"mean": -0.219, "standard_error": 0.068, "cells": 127, "mean_from_the_stack_with_no_layer": 0.053}, "r2SCAN": {"vacuum_step_hafnia_less_silica_eV": -1.711, "slab_gap_eV": 2.929, "highest_filled_state_shares": {"O": 0.95, "Si": 0.04, "Hf": 0.0, "Dy": 0.0, "Ti": 0.01}, "lowest_empty_state_shares": {"O": 0.21, "Si": 0.0, "Hf": 0.04, "Dy": 0.0, "Ti": 0.75}, "threshold_shift_V": 0.036, "largest_force_left_eV_per_angstrom": 0.066, "dopants": {"Dy": {"effective_coordination_number": 4.94, "oxygen_bond_angstrom": 2.257, "share_of_its_oxygens_on_Si": 0.53, "share_of_its_oxygens_on_Hf": 0.58}, "Ti": {"effective_coordination_number": 4.27, "oxygen_bond_angstrom": 1.874, "share_of_its_oxygens_on_Si": 0.31, "share_of_its_oxygens_on_Hf": 0.69}}, "Si_O_Si_bridges": 41, "oxygens_on_one_Si": 15, "O_O_bonds": 0}, "structure_from_the_learned_potentials": {"cell_angstrom": [10.5, 10.5, 29.0], "elements": "O O O Si O O O Si Si Si O O O O Si O O O O O O O O O O Si Si O O O Si Si O Si O O Si O O O Si Si Si O Si O O Si O O O O O O O O Si O Si O O Si Si O Si O Si Si O Si O O O Hf O O Hf O O Hf O O O Hf O O Hf Hf Hf O O Hf Hf O O O Hf Hf O O O O O O O Hf O Hf Hf Hf O O O O O O O Hf O O Hf O O Hf O Hf O O O Hf Hf O Hf O O O O O O O O Hf Hf O O O O O Dy O O O Ti Ti O Dy O Ti O Ti Dy O O O O Dy", "tags": "1001110110101101100000101001101011100010000010100111001000101100001101112212211111121222211122112122221221111212122211112211211111112121122221211111111111111111111111", "positions_angstrom": [[6.012, 8.111, 11.501], [8.244, 7.063, 5.087], [1.873, 1.411, 6.906], [3.67, 5.622, 13.901], [0.742, 7.172, 11.847], [2.42, 6.299, 10.053], [1.326, 9.439, 7.175], [10.16, 7.913, 12.82], [9.703, 2.805, 9.492], [7.905, 9.722, 8.382], [2.362, 1.799, 15.24], [9.821, 8.393, 6.365], [9.594, 9.32, 12.303], [2.042, 2.703, 12.798], [4.308, 3.884, 6.295], [4.806, 10.314, 10.226], [5.56, 3.339, 10.096], [9.495, 9.501, 8.712], [7.973, 9.884, 5.172], [5.726, 4.216, 5.572], [7.394, 2.097, 5.439], [3.8, 10.243, 7.4], [10.112, 0.998, 14.208], [7.485, 3.846, 7.489], [7.35, 5.216, 9.615], [7.238, 3.66, 5.876], [0.405, 1.994, 6.655], [0.134, 2.332, 10.736], [0.3, 7.879, 14.335], [1.698, 5.361, 7.642], [7.28, 8.261, 16.015], [2.68, 9.256, 8.023], [2.932, 3.723, 10.263], [3.254, 0.094, 10.718], [8.154, 2.6, 10.166], [7.784, 0.582, 7.502], [1.443, 4.853, 6.112], [3.001, 4.612, 5.601], [7.123, 4.247, 12.062], [8.394, 4.509, 5.097], [8.338, 4.94, 8.346], [3.43, 1.327, 7.296], [1.965, 6.646, 8.581], [0.536, 7.417, 8.638], [6.085, 9.588, 10.922], [4.382, 4.26, 7.899], [9.662, 4.367, 9.134], [0.031, 8.687, 7.768], [7.431, 8.528, 7.344], [2.464, 9.633, 9.625], [6.236, 7.948, 14.801], [7.432, 1.928, 13.897], [0.649, 3.451, 6.019], [0.347, 5.81, 5.308], [7.229, 9.755, 9.798], [4.195, 2.248, 6.208], [9.213, 5.822, 5.623], [9.158, 5.789, 7.25], [7.036, 3.834, 10.496], [9.852, 1.128, 5.775], [5.248, 5.298, 13.693], [1.745, 2.943, 11.191], [8.248, 0.815, 5.948], [3.086, 7.684, 7.963], [8.273, 8.459, 5.928], [10.147, 2.132, 8.051], [1.728, 5.939, 11.466], [4.157, 3.38, 9.281], [3.798, 1.894, 8.768], [2.052, 3.156, 14.308], [3.674, 10.428, 12.37], [8.943, 6.808, 13.025], [9.156, 1.069, 21.637], [5.232, 9.905, 22.338], [5.272, 2.285, 19.843], [3.959, 2.763, 23.536], [5.432, 6.226, 22.025], [5.53, 9.428, 20.214], [9.56, 7.907, 21.166], [2.168, 4.424, 19.874], [0.552, 6.294, 16.492], [8.784, 1.532, 16.624], [2.595, 9.766, 19.478], [2.852, 7.788, 23.282], [9.097, 4.488, 17.13], [1.064, 4.439, 21.842], [5.326, 2.693, 21.995], [7.786, 1.026, 23.173], [0.394, 6.435, 21.825], [5.18, 0.56, 14.934], [0.162, 2.343, 18.12], [6.474, 0.563, 19.444], [2.612, 4.442, 23.145], [3.413, 9.743, 23.73], [9.011, 3.726, 21.125], [7.2, 6.926, 21.055], [10.494, 2.637, 22.102], [1.703, 0.968, 18.935], [6.031, 8.174, 22.827], [6.88, 6.013, 23.523], [3.818, 4.346, 21.5], [6.346, 4.411, 21.618], [1.602, 2.531, 20.263], [8.746, 9.547, 23.136], [1.158, 8.383, 22.372], [9.777, 6.38, 17.982], [7.706, 4.829, 14.634], [7.001, 1.258, 15.797], [9.081, 3.348, 18.89], [8.007, 7.647, 22.697], [5.79, 1.068, 17.527], [9.155, 2.696, 23.655], [5.002, 2.588, 13.025], [1.481, 2.772, 23.707], [1.582, 6.197, 23.586], [1.136, 0.78, 22.167], [0.013, 10.432, 19.65], [6.677, 7.701, 19.287], [5.316, 5.787, 16.687], [4.967, 6.769, 19.673], [10.243, 9.876, 21.574], [3.886, 7.816, 21.624], [7.794, 9.478, 19.044], [7.09, 4.962, 16.654], [6.17, 0.083, 23.913], [4.49, 7.494, 16.321], [3.069, 4.331, 14.679], [8.246, 1.482, 19.131], [3.314, 1.585, 17.768], [3.254, 7.914, 19.638], [0.138, 1.784, 15.866], [3.014, 7.503, 17.673], [7.918, 4.339, 23.021], [1.95, 6.491, 20.323], [6.449, 0.964, 21.609], [0.115, 5.001, 19.279], [7.784, 6.251, 18.463], [6.68, 2.778, 23.503], [9.31, 6.072, 23.033], [3.836, 0.966, 21.659], [4.037, 6.054, 23.544], [9.315, 10.338, 18.018], [2.711, 1.162, 23.306], [6.137, 3.171, 15.78], [3.374, 6.944, 14.794], [0.754, 0.128, 16.988], [3.639, 4.122, 18.589], [8.298, 6.97, 16.104], [6.78, 6.727, 12.92], [10.07, 8.394, 17.828], [3.315, 9.56, 16.135], [0.57, 3.597, 14.897], [5.099, 0.825, 13.068], [5.026, 2.988, 18.23], [6.595, 0.123, 12.143], [8.996, 0.823, 12.439], [2.986, 5.882, 12.486], [6.447, 3.589, 13.799], [2.358, 1.4, 10.792], [3.704, 0.744, 16.16], [9.842, 5.662, 14.801], [6.183, 8.296, 17.282], [0.988, 4.511, 11.496], [6.788, 3.686, 18.256], [7.93, 9.752, 16.085], [1.253, 8.376, 16.24]]}, "structure_after_r2SCAN": {"cell_angstrom": [10.5, 10.5, 29.0], "elements": "O O O Si O O O Si Si Si O O O O Si O O O O O O O O O O Si Si O O O Si Si O Si O O Si O O O Si Si Si O Si O O Si O O O O O O O O Si O Si O O Si Si O Si O Si Si O Si O O O Hf O O Hf O O Hf O O O Hf O O Hf Hf Hf O O Hf Hf O O O Hf Hf O O O O O O O Hf O Hf Hf Hf O O O O O O O Hf O O Hf O O Hf O Hf O O O Hf Hf O Hf O O O O O O O O Hf Hf O O O O O Dy O O O Ti Ti O Dy O Ti O Ti Dy O O O O Dy", "tags": "1001110110101101100000101001101011100010000010100111001000101100001101112212211111121222211122112122221221111212122211112211211111112121122221211111111111111111111111", "positions_angstrom": [[5.92, 8.085, 11.408], [8.244, 7.063, 5.087], [1.873, 1.411, 6.906], [3.577, 5.559, 13.868], [0.637, 7.124, 11.791], [2.402, 6.297, 10.058], [1.326, 9.439, 7.175], [10.064, 7.881, 12.761], [9.665, 2.79, 9.478], [7.905, 9.722, 8.382], [2.219, 1.779, 15.184], [9.821, 8.393, 6.365], [9.542, 9.304, 12.246], [1.957, 2.724, 12.759], [4.308, 3.884, 6.295], [4.788, 10.382, 10.25], [5.525, 3.36, 10.093], [9.495, 9.501, 8.712], [7.973, 9.884, 5.172], [5.726, 4.216, 5.572], [7.394, 2.097, 5.439], [3.8, 10.243, 7.4], [9.974, 0.99, 14.185], [7.485, 3.846, 7.489], [7.34, 5.228, 9.601], [7.238, 3.66, 5.876], [0.405, 1.994, 6.655], [0.076, 2.277, 10.718], [0.189, 7.828, 14.278], [1.698, 5.361, 7.642], [7.152, 8.246, 15.916], [2.68, 9.256, 8.023], [2.884, 3.714, 10.234], [3.213, 0.089, 10.716], [8.11, 2.606, 10.14], [7.784, 0.582, 7.502], [1.443, 4.853, 6.112], [3.001, 4.612, 5.601], [7.082, 4.259, 12.028], [8.394, 4.509, 5.097], [8.338, 4.94, 8.346], [3.43, 1.327, 7.296], [1.965, 6.646, 8.581], [0.536, 7.417, 8.638], [6.051, 9.58, 10.893], [4.382, 4.26, 7.899], [9.648, 4.355, 9.136], [0.031, 8.687, 7.768], [7.431, 8.528, 7.344], [2.461, 9.614, 9.625], [6.134, 7.938, 14.684], [7.344, 1.911, 13.836], [0.649, 3.451, 6.019], [0.347, 5.81, 5.308], [7.213, 9.774, 9.791], [4.195, 2.248, 6.208], [9.213, 5.822, 5.623], [9.158, 5.789, 7.25], [7.006, 3.844, 10.466], [9.852, 1.128, 5.775], [5.149, 5.255, 13.615], [1.683, 2.926, 11.145], [8.248, 0.815, 5.948], [3.086, 7.684, 7.963], [8.273, 8.459, 5.928], [10.147, 2.132, 8.051], [1.628, 5.897, 11.417], [4.131, 3.385, 9.274], [3.798, 1.894, 8.768], [1.946, 3.15, 14.272], [3.574, 10.372, 12.358], [8.832, 6.798, 12.961], [8.994, 1.013, 21.538], [5.07, 9.85, 22.239], [5.128, 2.247, 19.76], [3.796, 2.707, 23.437], [5.27, 6.17, 21.926], [5.374, 9.385, 20.11], [9.399, 7.854, 21.059], [2.0, 4.362, 19.778], [0.42, 6.276, 16.45], [8.651, 1.537, 16.576], [2.429, 9.716, 19.392], [2.69, 7.733, 23.183], [8.958, 4.485, 17.036], [0.902, 4.383, 21.744], [5.164, 2.637, 21.896], [7.624, 0.97, 23.075], [0.232, 6.379, 21.726], [5.06, 0.545, 14.874], [0.038, 2.365, 18.039], [6.338, 0.531, 19.361], [2.45, 4.386, 23.046], [3.251, 9.688, 23.632], [8.85, 3.675, 21.034], [7.033, 6.882, 20.953], [10.331, 2.581, 22.003], [1.554, 0.915, 18.846], [5.869, 8.118, 22.728], [6.718, 5.958, 23.424], [3.656, 4.29, 21.401], [6.184, 4.356, 21.52], [1.432, 2.476, 20.184], [8.584, 9.491, 23.037], [0.995, 8.328, 22.274], [9.628, 6.372, 17.913], [7.594, 4.825, 14.566], [6.889, 1.249, 15.718], [8.926, 3.326, 18.781], [7.845, 7.592, 22.598], [5.684, 1.066, 17.454], [8.992, 2.64, 23.556], [4.937, 2.541, 12.929], [1.319, 2.716, 23.609], [1.42, 6.141, 23.488], [0.974, 0.724, 22.068], [-0.141, 10.401, 19.559], [6.523, 7.668, 19.191], [5.174, 5.769, 16.597], [4.806, 6.75, 19.534], [10.081, 9.82, 21.475], [3.723, 7.76, 21.525], [7.653, 9.443, 18.974], [6.947, 4.95, 16.572], [6.007, 0.027, 23.814], [4.351, 7.478, 16.248], [3.004, 4.276, 14.686], [8.1, 1.453, 19.053], [3.191, 1.508, 17.691], [3.084, 7.861, 19.544], [0.011, 1.803, 15.824], [2.857, 7.481, 17.575], [7.756, 4.284, 22.922], [1.792, 6.435, 20.226], [6.287, 0.909, 21.51], [-0.066, 4.976, 19.222], [7.632, 6.22, 18.378], [6.517, 2.722, 23.405], [9.148, 6.016, 22.934], [3.673, 0.911, 21.561], [3.875, 5.998, 23.446], [9.158, 10.302, 17.934], [2.549, 1.106, 23.207], [6.027, 3.155, 15.673], [3.282, 6.907, 14.715], [0.615, 0.126, 16.935], [3.458, 4.046, 18.489], [8.172, 6.96, 16.033], [6.677, 6.692, 12.831], [9.934, 8.377, 17.744], [3.164, 9.526, 16.034], [0.463, 3.606, 14.836], [5.02, 0.784, 13.011], [4.882, 2.945, 18.153], [6.557, 0.054, 12.157], [8.931, 0.803, 12.38], [2.829, 5.774, 12.484], [6.364, 3.573, 13.728], [2.317, 1.392, 10.765], [3.561, 0.71, 16.067], [9.711, 5.654, 14.744], [6.051, 8.28, 17.181], [0.88, 4.475, 11.379], [6.633, 3.666, 18.162], [7.806, 9.738, 16.006], [1.115, 8.358, 16.182]]}, "notes_on_the_results": {"known_limit": "Where our DFT code holds a lanthanide's 4f shell in the core, it uses pslibrary's PAW files with an added f projector. That projector was set by agreement with VASP, so a repeat in VASP isn't wholly independent. "}, "run_times": ["melt and quench of 2 cells with the learned potential PET-MAD, 64 runs (166 atoms): 2,446 to 5,198 s each on 4 vCPUs (AMD EPYC, Intel Xeon).", "r²SCAN relaxation in our DFT code, 127 runs (166 atoms): 114 to 1,018 s each on 16 vCPUs (AMD EPYC, Intel Xeon).", "HSE06 single point in our DFT code, 4 runs (166 atoms): 541 to 1,932 s each on 16 vCPUs (AMD EPYC, Intel Xeon)."]}